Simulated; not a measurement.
{"series": "The ions of ScH₃₋ₙEtₙ, in the gas", "what_changes": "the number of H ligands that Et replaces, n", "about": "These values are gathered from the members' own records, and the series may have further members that aren't given here. A pair of members is compared in the methods that have both. The methods disagree on it if two put it in opposite orders, each by more than any stated margin, and it's otherwise too close to tell if one is within that margin. Signs are counted likewise. A percentage is null where the mean size is within the margin. Agreement between methods doesn't show that they're right.", "quantities": [{"quantity": "the vertical ionisation energy, in eV", "methods_and_checks": ["Single points in PySCF, in a triple-zeta basis with diffuse functions (quadruple zeta for CCSD(T)), on ωB97X-D3(BJ) structures, with a shared spin–orbit shift and, unless the value is vertical, zero-point energy. A member may never have been made. The check that follows covers only the members that are marked as within it. On 24 measured vertical ionisation energies of transition metals' compounds (d⁰ and d¹⁰ halides and oxides, metallocenes and two carbonyls), ωB97M-V is off by a mean of 0.22 eV (2.3%), which passes the limit of 5% that was set beforehand, as do its trends."], "members": [{"member": "ScH3", "ωB97M-V": 10.1, "PBE0-D3(BJ)": 9.81, "r²SCAN-D4": 9.69, "B2GP-PLYP-D3(BJ)": 10.01, "CCSD(T)": 10.13}, {"member": "ScHEt2", "note": "ScHEt2 has 2 further Sc–C contacts at a bonding distance (2.55 Å) and 2 further Sc–H contacts at a bonding distance (2.23 Å).", "ωB97M-V": 8.43, "PBE0-D3(BJ)": 8.11, "r²SCAN-D4": 7.96, "B2GP-PLYP-D3(BJ)": 8.29, "CCSD(T)": 8.44}, {"member": "ScEt3", "note": "ScEt3 has 3 further Sc–C contacts at a bonding distance (2.54, 2.55, 2.56 Å) and 3 further Sc–H contacts at a bonding distance (2.23, 2.24, 2.25 Å).", "ωB97M-V": 7.94, "PBE0-D3(BJ)": 7.58, "r²SCAN-D4": 7.37, "B2GP-PLYP-D3(BJ)": 7.77, "CCSD(T)": 7.95}], "agreement": {"margin": 0.05, "all methods": {"on_each_member's_sign": {"agree": 3, "disagree": 0}, "on_each_pair's_order": {"agree": 3, "disagree": 0}}, "PBE0-D3(BJ) against ωB97M-V": {"on_each_member's_sign": {"agree": 3, "disagree": 0}, "on_each_pair's_order": {"agree": 3, "disagree": 0}, "mean_difference": -0.323, "mean_absolute_difference_as_percent_of_the_mean_size": 3.7, "mean_absolute_difference_in_changes_between_members_as_percent_of_their_mean_size": 3.2}, "r²SCAN-D4 against ωB97M-V": {"on_each_member's_sign": {"agree": 3, "disagree": 0}, "on_each_pair's_order": {"agree": 3, "disagree": 0}, "mean_difference": -0.483, "mean_absolute_difference_as_percent_of_the_mean_size": 5.5, "mean_absolute_difference_in_changes_between_members_as_percent_of_their_mean_size": 7.4}, "B2GP-PLYP-D3(BJ) against ωB97M-V": {"on_each_member's_sign": {"agree": 3, "disagree": 0}, "on_each_pair's_order": {"agree": 3, "disagree": 0}, "mean_difference": -0.133, "mean_absolute_difference_as_percent_of_the_mean_size": 1.5, "mean_absolute_difference_in_changes_between_members_as_percent_of_their_mean_size": 3.7}, "CCSD(T) against ωB97M-V": {"on_each_member's_sign": {"agree": 3, "disagree": 0}, "on_each_pair's_order": {"agree": 3, "disagree": 0}, "mean_difference": 0.0167, "mean_absolute_difference_as_percent_of_the_mean_size": 0.2, "mean_absolute_difference_in_changes_between_members_as_percent_of_their_mean_size": 0.9}}}, {"quantity": "the adiabatic ionisation energy, in eV", "methods_and_checks": ["Single points in PySCF, in a triple-zeta basis with diffuse functions (quadruple zeta for CCSD(T)), on ωB97X-D3(BJ) structures, with a shared spin–orbit shift and, unless the value is vertical, zero-point energy. A member may never have been made. Each ion has the lowest form that any start reached. Other isomers weren't searched for, and may lie lower. The check that follows covers only the members that are marked as within it. On 23 measured adiabatic ionisation energies of transition metals' compounds (small oxides, carbonyls, Cp compounds and three monofluorides), ωB97M-V is off by a mean of 0.22 eV (2.9%), which passes the limit of 5% that was set beforehand, as do its trends."], "members": [{"member": "ScH3", "note": "ScH3⁺ has 1 new H–H contact at a bonding distance (0.76 Å). So this value isn't comparable with an intact ion's.", "ωB97M-V": 7.25, "PBE0-D3(BJ)": 7.2, "r²SCAN-D4": 7.27, "B2GP-PLYP-D3(BJ)": 7.29, "CCSD(T)": 7.48}, {"member": "ScHEt2", "note": "ScHEt2 has 2 further Sc–C contacts at a bonding distance (2.55 Å) and 2 further Sc–H contacts at a bonding distance (2.23 Å).", "ωB97M-V": 7.59, "PBE0-D3(BJ)": 7.43, "r²SCAN-D4": 7.32, "B2GP-PLYP-D3(BJ)": 7.52, "CCSD(T)": 7.64}, {"member": "ScEt3", "note": "ScEt3 has 3 further Sc–C contacts at a bonding distance (2.54, 2.55, 2.56 Å) and 3 further Sc–H contacts at a bonding distance (2.23, 2.24, 2.25 Å).", "ωB97M-V": 7.16, "PBE0-D3(BJ)": 6.98, "r²SCAN-D4": 6.87, "B2GP-PLYP-D3(BJ)": 7.09, "CCSD(T)": 7.23}], "agreement": {"margin": 0.05, "all methods": {"on_each_member's_sign": {"agree": 3, "disagree": 0}, "on_each_pair's_order": {"agree": 2, "disagree": 0, "too_close_to_tell": 1}}, "PBE0-D3(BJ) against ωB97M-V": {"on_each_member's_sign": {"agree": 3, "disagree": 0}, "on_each_pair's_order": {"agree": 3, "disagree": 0}, "mean_difference": -0.13, "mean_absolute_difference_as_percent_of_the_mean_size": 1.8, "mean_absolute_difference_in_changes_between_members_as_percent_of_their_mean_size": 30.2}, "r²SCAN-D4 against ωB97M-V": {"on_each_member's_sign": {"agree": 3, "disagree": 0}, "on_each_pair's_order": {"agree": 2, "disagree": 0, "too_close_to_tell": 1}, "mean_difference": -0.18, "mean_absolute_difference_as_percent_of_the_mean_size": 2.6, "mean_absolute_difference_in_changes_between_members_as_percent_of_their_mean_size": 72.1}, "B2GP-PLYP-D3(BJ) against ωB97M-V": {"on_each_member's_sign": {"agree": 3, "disagree": 0}, "on_each_pair's_order": {"agree": 3, "disagree": 0}, "mean_difference": -0.0333, "mean_absolute_difference_as_percent_of_the_mean_size": 0.8, "mean_absolute_difference_in_changes_between_members_as_percent_of_their_mean_size": 25.6}, "CCSD(T) against ωB97M-V": {"on_each_member's_sign": {"agree": 3, "disagree": 0}, "on_each_pair's_order": {"agree": 3, "disagree": 0}, "mean_difference": 0.117, "mean_absolute_difference_as_percent_of_the_mean_size": 1.6, "mean_absolute_difference_in_changes_between_members_as_percent_of_their_mean_size": 41.9}}}, {"quantity": "the adiabatic electron affinity, in eV", "methods_and_checks": ["Single points in PySCF, in a triple-zeta basis with diffuse functions (quadruple zeta for CCSD(T)), on ωB97X-D3(BJ) structures, with a shared spin–orbit shift and, unless the value is vertical, zero-point energy. A member may never have been made. Each ion has the lowest form that any start reached. Other isomers weren't searched for, and may lie lower. The check that follows covers only the members that are marked as within it. On 36 measured adiabatic electron affinities of transition metals' compounds (mostly oxides and carbonyls, with only two halides), ωB97M-V is off by a mean of 0.20 eV (9.8%), which passes the limit of 12% that was set beforehand, as do its trends."], "members": [{"member": "ScH3", "ωB97M-V": 0.9, "PBE0-D3(BJ)": 0.94, "r²SCAN-D4": 1.0, "B2GP-PLYP-D3(BJ)": 0.81, "CCSD(T)": 0.8}, {"member": "ScHEt2", "note": "ScHEt2 has 2 further Sc–C contacts at a bonding distance (2.55 Å) and 2 further Sc–H contacts at a bonding distance (2.23 Å). ScHEt2⁻ has 2 stretched or broken Sc–H bonds (3.26, 3.32 Å). So this value isn't comparable with an intact ion's.", "ωB97M-V": 0.35, "PBE0-D3(BJ)": 0.48, "r²SCAN-D4": 0.48, "B2GP-PLYP-D3(BJ)": 0.44, "CCSD(T)": 0.48}, {"member": "ScEt3", "note": "ScEt3 has 3 further Sc–C contacts at a bonding distance (2.54, 2.55, 2.56 Å) and 3 further Sc–H contacts at a bonding distance (2.23, 2.24, 2.25 Å). ScEt3⁻ has 3 stretched or broken Sc–H bonds (3.19, 3.34, 3.36 Å). So this value isn't comparable with an intact ion's.", "ωB97M-V": 0.27, "PBE0-D3(BJ)": 0.42, "r²SCAN-D4": 0.37, "B2GP-PLYP-D3(BJ)": 0.37, "CCSD(T)": 0.44}], "agreement": {"margin": 0.05, "all methods": {"on_each_member's_sign": {"agree": 3, "disagree": 0}, "on_each_pair's_order": {"agree": 2, "disagree": 0, "too_close_to_tell": 1}}, "PBE0-D3(BJ) against ωB97M-V": {"on_each_member's_sign": {"agree": 3, "disagree": 0}, "on_each_pair's_order": {"agree": 3, "disagree": 0}, "mean_difference": 0.107, "mean_absolute_difference_as_percent_of_the_mean_size": 21.1, "mean_absolute_difference_in_changes_between_members_as_percent_of_their_mean_size": 17.5}, "r²SCAN-D4 against ωB97M-V": {"on_each_member's_sign": {"agree": 3, "disagree": 0}, "on_each_pair's_order": {"agree": 3, "disagree": 0}, "mean_difference": 0.11, "mean_absolute_difference_as_percent_of_the_mean_size": 21.7, "mean_absolute_difference_in_changes_between_members_as_percent_of_their_mean_size": 4.8}, "B2GP-PLYP-D3(BJ) against ωB97M-V": {"on_each_member's_sign": {"agree": 3, "disagree": 0}, "on_each_pair's_order": {"agree": 3, "disagree": 0}, "mean_difference": 0.0333, "mean_absolute_difference_as_percent_of_the_mean_size": 18.4, "mean_absolute_difference_in_changes_between_members_as_percent_of_their_mean_size": 30.2}, "CCSD(T) against ωB97M-V": {"on_each_member's_sign": {"agree": 3, "disagree": 0}, "on_each_pair's_order": {"agree": 2, "disagree": 0, "too_close_to_tell": 1}, "mean_difference": 0.0667, "mean_absolute_difference_as_percent_of_the_mean_size": 26.3, "mean_absolute_difference_in_changes_between_members_as_percent_of_their_mean_size": 42.9}}}, {"quantity": "the peak of the total cross section for ionisation by electrons, in Å²", "methods_and_checks": ["The binary-encounter-Bethe (BEB) model, on PySCF's Hartree–Fock orbitals with its threshold moved to DFT's ionisation energy, or on G₀W₀'s levels from ωB97X-D3(BJ). Both have core potentials beyond Ne. On 1 measured peak cross section of a transition metal's compound, BEB on Hartree–Fock's levels is off by 0.30 Å² (2.0%), but that is too few to judge."], "members": [{"member": "ScH3", "BEB on Hartree–Fock's levels": 5.88, "BEB on G₀W₀'s levels": 5.87}, {"member": "ScHEt2", "note": "ScHEt2 has 2 further Sc–C contacts at a bonding distance (2.55 Å) and 2 further Sc–H contacts at a bonding distance (2.23 Å).", "BEB on Hartree–Fock's levels": 15.7, "BEB on G₀W₀'s levels": 17.4}, {"member": "ScEt3", "note": "ScEt3 has 3 further Sc–C contacts at a bonding distance (2.54, 2.55, 2.56 Å) and 3 further Sc–H contacts at a bonding distance (2.23, 2.24, 2.25 Å).", "BEB on Hartree–Fock's levels": 21.5, "BEB on G₀W₀'s levels": 23.8}], "agreement": {"BEB on G₀W₀'s levels against BEB on Hartree–Fock's levels": {"on_each_member's_sign": {"agree": 3, "disagree": 0}, "on_each_pair's_order": {"agree": 3, "disagree": 0}, "mean_difference": 1.33, "mean_absolute_difference_as_percent_of_the_mean_size": 9.3, "mean_absolute_difference_in_changes_between_members_as_percent_of_their_mean_size": 14.8}}}, {"quantity": "the mean static electronic polarisability, in Å³", "methods_and_checks": ["ωB97M-V without its VV10 term, in PySCF, with all electrons in x2c-TZVPPall and diffuse functions. The polarisability is the electronic part alone, from the dipole in small static fields. The check that follows covers only the members that are marked as within it. On 16 measured polarisabilities (of hydrides, halides, three metallocenes and OsO4), ωB97M-V is off by a mean of 0.31 Å³ (3.6%), which passes the limit of 6% that was set beforehand, as do its trends."], "members": [{"member": "ScH3", "ωB97M-V": 6.77}, {"member": "ScHEt2", "note": "ScHEt2 has 2 further Sc–C contacts at a bonding distance (2.55 Å) and 2 further Sc–H contacts at a bonding distance (2.23 Å).", "ωB97M-V": 13.8}, {"member": "ScEt3", "note": "ScEt3 has 3 further Sc–C contacts at a bonding distance (2.54, 2.55, 2.56 Å) and 3 further Sc–H contacts at a bonding distance (2.23, 2.24, 2.25 Å).", "ωB97M-V": 17.1}]}]}